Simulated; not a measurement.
{"material": "amorphous SiO₂/largely crystalline HfO₂ with an oxide layer of Ti, at 10.9×10¹⁴ cations/cm²", "family": "thinner and thicker dipole layers between amorphous silica and largely crystalline hafnia", "design": {"dopant": "Ti", "codopant": null, "share": 50, "cations": 12}, "added_cations_1e14_per_cm2": {"Ti": 10.88}, "method": "Learned potentials made this structure. NEP89 quenched the two films, and PET-MAD relaxed them, and then, with every mass set to 25 u, melted the middle of the stack at 5000 K, held it at 3200 K for 4.5 ps, cooled it to 1400 K in 9 ps and then to 100 K, and relaxed it. r²SCAN at 500 eV (PAW, Γ point, dipole correction) then relaxed it for up to 12 steps, towards 0.12 eV/Å. Atoms tagged 0 stayed where the potentials put them, and those tagged 2 moved as one body. The undoped stacks' and crystalline oxides' values were calculated beforehand in the DFT code, with the same PAW files. A threshold shift is the vacuum step of a blank, which is the same stack with a layer of HfO₂, less this stack's. The blank's layer has as many cations as this one. What HSE06 adds to the blank is taken from a blank with eight. No cell was tested for whether bonds still join the silica to the hafnia.", "check_against_measurements": "At this dose the method failed its check. With La, Al and Y, mean shifts from the blank were 0.37 V off, where predicting no shift gives 0.29, though the three came out in the measured order. From the stack with no layer, which wasn't the check's zero, they were 0.20 V off. The measured values were interpolated or scaled from other doses, and the other elements and quantities are unchecked at this one. Measured with Ti alone, in other stacks: about +0.25 V for 1 nm of its oxide (Maeng et al., Applied Physics Letters 96, 082905, 2010).", "limits": "There is no silicon channel, gate metal or fixed charge, and the layer was put at the interface by hand. The potentials have no explicit long-range electrostatics. PET-MAD's energies favour large dipoles more than r²SCAN's do, so it probably exaggerates differences between layers. The slab's free faces can set its gap. The melt's height is fixed by an assumed volume for each oxide, which the added thickness mostly repeats.", "note": "This is one small glass. Its step scatters from glass to glass by 0.6 to 1.2 V, depending on the layer, so only the mean of many is a prediction. A state's shares are as the DFT code divides it among the atoms, and another division would give other shares.", "zero_of_the_shifts": "The blank only adds HfO₂ to HfO₂, which should shift nothing, yet its vacuum step lies 0.41 ± 0.05 V from that of the stack with no layer, for an unknown cause. So the zero of these shifts is unsure by about that much, and those from the blank were mostly more negative than the measured ones. This layer's mean shift is negative from the blank and positive from the stack with no layer, so the calculation doesn't show which way it moves a threshold.", "threshold_shift_of_all_cells_V": {"mean": -0.198, "standard_error": 0.073, "cells": 126, "mean_from_the_stack_with_no_layer": 0.211}, "r2SCAN": {"vacuum_step_hafnia_less_silica_eV": -0.935, "slab_gap_eV": 2.636, "highest_filled_state_shares": {"O": 0.94, "Si": 0.0, "Hf": 0.06, "Ti": 0.0}, "lowest_empty_state_shares": {"O": 0.19, "Si": 0.0, "Hf": 0.0, "Ti": 0.81}, "threshold_shift_V": -0.752, "largest_force_left_eV_per_angstrom": 0.091, "dopants": {"Ti": {"effective_coordination_number": 4.42, "oxygen_bond_angstrom": 1.877, "share_of_its_oxygens_on_Si": 0.23, "share_of_its_oxygens_on_Hf": 0.56}}, "Si_O_Si_bridges": 43, "oxygens_on_one_Si": 10, "O_O_bonds": 0}, "structure_from_the_learned_potentials": {"cell_angstrom": [10.5, 10.5, 30.0], "elements": "O O O O O Si O Si O O O O Si O Si O Si O Si O O O O Si O Si Si Si O Si O O O Si O Si Si O Si Si O O Si O O Si O Si O O O O O O O Si Si O O O O Si O O O O O O Si O O Si O Hf O O O O Hf Hf O O Hf O O Hf O O Hf O Hf O O O O O Hf O Hf O O O O O O O Hf O O O Hf Hf Hf O O Hf O Hf Hf O O O Hf Hf Hf O O O O O O Hf Hf Hf O O Hf O O O O O O Hf O Ti O Ti O O O Ti Ti O O O O O O O Ti O Ti O Ti O O Ti O Ti O O Ti O O O O Ti Ti O", "tags": "000101110101011001100000000101101110000000101101110011000101111110111101122221211211221121212222121122221221211221121212221111222112111211111212111111111111111111111111111111111111", "positions_angstrom": [[1.98, 3.914, 7.859], [7.871, 2.614, 7.976], [5.545, 5.747, 6.481], [5.045, 7.838, 10.128], [4.013, 0.08, 5.9], [2.957, 2.055, 11.254], [3.973, 2.603, 10.125], [0.235, 6.031, 13.264], [9.98, 6.447, 5.099], [1.211, 1.745, 14.207], [4.756, 4.007, 8.248], [6.664, 1.021, 11.606], [0.583, 4.335, 8.588], [7.026, 9.602, 9.782], [4.119, 8.602, 11.196], [0.914, 9.46, 8.838], [7.845, 2.907, 6.362], [2.131, 3.36, 11.786], [2.133, 10.405, 9.44], [8.814, 4.104, 5.84], [8.344, 1.584, 5.526], [6.611, 7.559, 8.158], [1.002, 4.284, 5.445], [5.262, 9.753, 6.517], [1.362, 9.98, 6.324], [8.335, 0.04, 6.048], [10.143, 5.045, 5.939], [10.097, 1.835, 14.08], [5.351, 8.254, 5.893], [5.983, 5.007, 12.518], [4.818, 9.052, 16.919], [2.798, 0.661, 8.152], [9.664, 4.98, 12.663], [7.764, 0.143, 10.763], [5.882, 0.633, 14.11], [9.176, 7.733, 5.737], [5.084, 4.227, 6.679], [10.095, 8.07, 7.034], [2.203, 3.553, 6.271], [0.196, 9.522, 7.389], [6.27, 3.27, 6.111], [4.989, 9.603, 8.104], [5.407, 0.584, 12.567], [9.394, 0.018, 7.304], [8.699, 1.121, 9.913], [1.938, 4.852, 11.127], [2.123, 1.965, 5.966], [4.445, 4.125, 9.849], [8.808, 9.79, 11.674], [3.246, 5.176, 10.222], [6.756, 10.362, 6.388], [8.835, 9.25, 5.12], [10.152, 7.551, 13.178], [5.192, 9.52, 12.054], [10.26, 2.956, 8.761], [2.582, 0.539, 6.553], [6.294, 7.138, 6.61], [3.07, 9.417, 10.304], [7.734, 7.048, 5.929], [5.531, 4.532, 11.009], [8.499, 3.627, 10.562], [8.706, 3.763, 12.182], [7.265, 4.064, 12.845], [4.627, 8.832, 14.419], [1.854, 1.07, 10.557], [10.331, 5.324, 7.542], [1.565, 5.87, 12.318], [0.729, 4.971, 10.05], [8.795, 2.603, 9.317], [1.806, 9.135, 14.429], [3.7, 4.014, 5.862], [5.928, 8.679, 9.07], [7.032, 10.487, 19.177], [1.714, 7.306, 23.374], [5.211, 0.623, 24.901], [10.463, 0.936, 23.075], [5.21, 3.43, 24.839], [8.91, 4.731, 20.553], [8.714, 2.056, 23.368], [5.267, 1.079, 19.483], [0.121, 2.111, 19.016], [1.711, 0.623, 24.896], [3.494, 3.661, 20.762], [6.688, 2.635, 19.221], [5.215, 8.683, 24.847], [5.214, 7.307, 23.378], [3.486, 4.219, 16.226], [1.455, 9.97, 20.6], [3.464, 9.972, 24.473], [1.83, 7.506, 21.194], [10.465, 9.974, 24.471], [5.24, 10.113, 20.952], [3.463, 0.938, 23.081], [8.714, 5.871, 24.898], [5.209, 5.87, 24.901], [6.967, 8.715, 22.896], [1.317, 0.387, 18.719], [10.463, 6.19, 23.079], [8.52, 0.053, 17.798], [5.209, 7.586, 21.231], [1.712, 5.87, 24.894], [3.463, 6.19, 23.078], [1.71, 3.43, 24.834], [6.963, 6.191, 23.086], [3.558, 0.765, 15.373], [3.457, 3.46, 22.884], [10.461, 4.719, 24.463], [3.924, 2.832, 18.88], [10.463, 8.71, 22.893], [0.788, 5.769, 14.769], [10.416, 3.232, 20.732], [3.459, 4.72, 24.465], [5.212, 2.056, 23.372], [8.648, 2.35, 21.296], [6.856, 5.105, 19.1], [6.964, 9.973, 24.477], [5.079, 2.264, 21.193], [1.712, 2.055, 23.365], [7.02, 9.058, 20.796], [1.716, 8.681, 24.842], [8.712, 3.432, 24.837], [10.458, 3.461, 22.88], [1.563, 0.304, 15.549], [5.186, 6.309, 19.646], [10.267, 8.793, 20.743], [10.038, 9.736, 18.878], [6.961, 3.464, 22.886], [6.963, 0.941, 23.087], [8.715, 8.682, 24.85], [2.075, 9.402, 17.259], [1.178, 4.812, 20.377], [6.961, 4.721, 24.47], [7.098, 3.753, 20.831], [3.409, 9.174, 20.785], [8.537, 7.416, 21.091], [8.718, 0.624, 24.898], [8.601, 6.312, 19.261], [1.807, 2.431, 21.235], [5.304, 4.794, 21.064], [8.737, 9.937, 21.176], [2.194, 1.64, 17.221], [3.472, 8.714, 22.891], [10.476, 7.115, 19.385], [8.714, 7.309, 23.379], [9.636, 2.777, 15.312], [1.846, 5.35, 16.245], [6.853, 7.734, 19.136], [5.037, 5.373, 15.712], [5.09, 6.501, 17.478], [7.652, 8.8, 13.888], [6.27, 6.894, 15.286], [6.163, 7.874, 13.739], [1.719, 6.362, 19.682], [9.379, 2.38, 12.728], [1.958, 6.521, 17.664], [3.966, 1.328, 12.322], [9.798, 0.186, 14.221], [0.924, 4.046, 16.998], [3.443, 7.66, 12.3], [5.248, 1.327, 17.203], [10.064, 2.798, 17.121], [10.463, 0.698, 16.864], [6.745, 7.716, 17.092], [8.18, 1.956, 17.28], [3.743, 2.509, 17.102], [6.378, 6.604, 12.467], [8.246, 6.848, 17.28], [7.303, 3.565, 17.737], [8.997, 4.242, 17.864], [3.072, 7.96, 14.081], [3.396, 0.225, 19.336], [7.422, 9.418, 16.628], [9.285, 9.171, 13.268], [5.008, 4.943, 13.848], [3.303, 6.789, 15.526], [3.399, 5.38, 19.625], [3.548, 7.905, 19.199], [5.11, 0.052, 15.736], [3.327, 8.032, 17.345], [6.145, 4.125, 16.41]]}, "structure_after_r2SCAN": {"cell_angstrom": [10.5, 10.5, 30.0], "elements": "O O O O O Si O Si O O O O Si O Si O Si O Si O O O O Si O Si Si Si O Si O O O Si O Si Si O Si Si O O Si O O Si O Si O O O O O O O Si Si O O O O Si O O O O O O Si O O Si O Hf O O O O Hf Hf O O Hf O O Hf O O Hf O Hf O O O O O Hf O Hf O O O O O O O Hf O O O Hf Hf Hf O O Hf O Hf Hf O O O Hf Hf Hf O O O O O O Hf Hf Hf O O Hf O O O O O O Hf O Ti O Ti O O O Ti Ti O O O O O O O Ti O Ti O Ti O O Ti O Ti O O Ti O O O O Ti Ti O", "tags": "000101110101011001100000000101101110000000101101110011000101111110111101122221211211221121212222121122221221211221121212221111222112111211111212111111111111111111111111111111111111", "positions_angstrom": [[1.98, 3.914, 7.859], [7.871, 2.614, 7.976], [5.545, 5.747, 6.481], [5.016, 7.76, 10.054], [4.013, 0.08, 5.9], [2.902, 1.976, 11.243], [3.836, 2.517, 10.044], [0.031, 5.793, 13.205], [9.98, 6.447, 5.099], [0.97, 1.514, 14.131], [4.756, 4.007, 8.248], [6.638, 0.863, 11.695], [0.583, 4.335, 8.588], [6.967, 9.599, 9.758], [4.051, 8.486, 11.104], [0.914, 9.46, 8.838], [7.845, 2.907, 6.362], [2.093, 3.275, 11.809], [2.124, 10.392, 9.426], [8.814, 4.104, 5.84], [8.344, 1.584, 5.526], [6.611, 7.559, 8.158], [1.002, 4.284, 5.445], [5.262, 9.753, 6.517], [1.362, 9.98, 6.324], [8.335, 0.04, 6.048], [10.143, 5.045, 5.939], [9.868, 1.581, 13.933], [5.351, 8.254, 5.893], [5.849, 4.76, 12.455], [4.364, 8.608, 16.783], [2.798, 0.661, 8.152], [9.589, 4.742, 12.472], [7.735, 0.083, 10.758], [5.651, 0.33, 14.136], [9.176, 7.733, 5.737], [5.084, 4.227, 6.679], [10.095, 8.07, 7.034], [2.203, 3.553, 6.271], [0.196, 9.522, 7.389], [6.27, 3.27, 6.111], [4.989, 9.603, 8.104], [5.321, 0.407, 12.563], [9.394, 0.018, 7.304], [8.667, 1.073, 9.91], [1.924, 4.778, 11.178], [2.123, 1.965, 5.966], [4.39, 4.017, 9.824], [8.759, 9.618, 11.567], [3.257, 5.1, 10.311], [6.756, 10.362, 6.388], [8.835, 9.25, 5.12], [9.946, 7.292, 13.048], [5.086, 9.358, 12.033], [10.26, 2.956, 8.761], [2.582, 0.539, 6.553], [6.294, 7.138, 6.61], [3.073, 9.39, 10.237], [7.734, 7.048, 5.929], [5.543, 4.275, 10.931], [8.365, 3.554, 10.491], [8.56, 3.569, 12.102], [7.169, 3.897, 12.851], [4.301, 8.492, 14.273], [1.78, 0.996, 10.574], [10.331, 5.324, 7.542], [1.504, 5.732, 12.445], [0.756, 4.958, 10.059], [8.79, 2.549, 9.294], [1.541, 8.791, 14.172], [3.7, 4.014, 5.862], [5.9, 8.657, 9.056], [6.553, 9.993, 18.954], [1.159, 6.746, 23.119], [4.657, 0.064, 24.647], [9.909, 0.377, 22.82], [4.656, 2.871, 24.584], [8.356, 4.217, 20.352], [8.16, 1.496, 23.114], [4.766, 0.564, 19.254], [-0.405, 1.616, 18.79], [1.157, 0.064, 24.642], [2.958, 3.119, 20.504], [6.187, 2.129, 18.975], [4.661, 8.124, 24.593], [4.66, 6.748, 23.123], [3.073, 3.78, 16.001], [0.951, 9.433, 20.377], [2.91, 9.412, 24.218], [1.296, 6.957, 20.94], [9.911, 9.414, 24.216], [4.729, 9.591, 20.718], [2.909, 0.378, 22.826], [8.159, 5.311, 24.644], [4.654, 5.31, 24.646], [6.413, 8.156, 22.641], [0.829, -0.095, 18.52], [9.909, 5.63, 22.824], [8.048, -0.382, 17.591], [4.644, 7.051, 20.992], [1.158, 5.31, 24.64], [2.909, 5.631, 22.824], [1.155, 2.871, 24.579], [6.408, 5.632, 22.831], [3.184, 0.399, 15.236], [2.902, 2.9, 22.629], [9.906, 4.16, 24.209], [3.448, 2.334, 18.63], [9.909, 8.151, 22.638], [0.331, 5.427, 14.737], [9.854, 2.721, 20.511], [2.905, 4.16, 24.21], [4.658, 1.496, 23.117], [8.094, 1.814, 21.035], [6.332, 4.6, 18.867], [6.41, 9.414, 24.222], [4.548, 1.741, 20.947], [1.158, 1.496, 23.111], [6.506, 8.545, 20.565], [1.162, 8.122, 24.588], [8.158, 2.872, 24.583], [9.904, 2.902, 22.626], [1.154, -0.084, 15.362], [4.64, 5.784, 19.409], [9.754, 8.271, 20.489], [9.547, 9.253, 18.646], [6.407, 2.905, 22.631], [6.409, 0.381, 22.833], [8.161, 8.123, 24.596], [1.602, 8.959, 17.013], [0.59, 4.301, 20.138], [6.407, 4.161, 24.215], [6.553, 3.234, 20.597], [2.909, 8.648, 20.551], [8.011, 6.895, 20.853], [8.164, 0.065, 24.644], [8.075, 5.794, 19.042], [1.262, 1.898, 20.963], [4.753, 4.268, 20.81], [8.225, 9.406, 20.936], [1.725, 1.18, 17.049], [2.918, 8.154, 22.637], [9.944, 6.603, 19.125], [8.16, 6.75, 23.124], [9.265, 2.434, 15.154], [1.439, 4.887, 16.1], [6.31, 7.224, 18.925], [4.612, 4.967, 15.527], [4.629, 6.016, 17.233], [7.455, 8.532, 13.75], [5.882, 6.541, 15.105], [5.923, 7.631, 13.642], [1.172, 5.827, 19.445], [9.216, 2.148, 12.565], [1.501, 6.096, 17.453], [3.946, 1.24, 12.263], [9.631, -0.087, 14.075], [0.519, 3.61, 16.905], [3.317, 7.46, 12.07], [4.827, 0.873, 17.045], [9.622, 2.381, 16.972], [10.022, 0.25, 16.658], [6.273, 7.287, 16.919], [7.736, 1.512, 17.043], [3.29, 2.015, 16.838], [6.165, 6.371, 12.387], [7.77, 6.406, 17.083], [6.821, 3.084, 17.52], [8.518, 3.791, 17.697], [2.769, 7.588, 13.833], [2.894, -0.282, 19.114], [6.927, 8.996, 16.422], [9.09, 8.898, 13.146], [4.74, 4.605, 13.643], [2.901, 6.404, 15.303], [2.849, 4.851, 19.383], [3.078, 7.407, 18.954], [4.725, -0.387, 15.616], [2.847, 7.597, 17.109], [5.71, 3.695, 16.183]]}, "run_times": ["melt and quench of 2 cells with the learned potential PET-MAD, 64 runs (180 atoms): 2,387 to 5,662 s each on 4 vCPUs (AMD EPYC, Intel Xeon).", "r²SCAN relaxation, 128 runs (180 atoms): 97 to 650 s each on 16 vCPUs (AMD EPYC, Intel Xeon).", "HSE06 single point, 4 runs (180 atoms): 464 to 600 s each on 16 vCPUs (AMD EPYC)."]}